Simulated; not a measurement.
{"material": "amorphous Al₀.₇Ga₀.₃O₁.₅ on monolayer WSe₂", "family": "amorphous insulators on monolayer channels", "design": {"channel": "WSe2", "host": "Al", "guest": "Ga", "share": 0.3, "nitrogen": 0}, "what": "one cell of amorphous Al₀.₇Ga₀.₃O₁.₅", "formula": "Al35Ga15O75", "method": "Quenched from the melt with the learned potential PET-MAD, which also gave the vibrations, and relaxed with its cell in r²SCAN (our DFT code). The gap with vibrations is from one snapshot, so its difference from the gap at rest is noisy. A gap is at Γ. It passes over one filled level for every 20 anions, and up to as many empty ones that are spread over fewer than ten atoms. Our DFT code is version 0.2.0, and VASP is version 6.6.1, in our patched build r10. PET-MAD gives forces in two ways, as the gradient of its energy and by a quicker direct prediction, which needn't agree with it. This cell was quenched with the gradient, and the glasses in the method's own check against measurements with the direct forces. The optical permittivity is from r²SCAN in VASP.", "check_against_measurements": {"summary": "This method failed its check, against 20 barriers for holes by photoemission on MoS₂ and WS₂ of one or more layers. A change of insulator was 1.31 eV off (root mean square), where 0.5 was allowed and predicting no change gives 1.28. The values were 1.0 eV off, and the worst, one each of TiO₂ and ZnO, 2.5 eV. Three changes of channel on silica were 0.95 eV off, against 0.57. Six conduction edges by internal photoemission were from 0.4 eV too low to 1.4 eV too high. These figures are from before hydrogen was tethered to the anions in the melt. The channel's gap, which the barrier for electrons subtracts, is unchecked, as are the density, the permittivity and the bonds.", "properties": {}}, "caveats": ["By our own rule, a cell is partly crystallised if its cations' strongest Bragg peak is over half a perfect crystal's. Glassy ones have 0.15 to 0.4 of it, and some lie between.", "The hybrid's gaps of these glasses can miss those of real films by about 2 eV either way. Silica's is 9.9 eV against a measured 8.9 (Afanas'ev and Stesmans, 2000)."], "quench_ps": 13.8, "partly_crystallised": false, "density_g_cm3": 3.689, "optical_permittivity_zz": 2.914, "gap_ev": {"r2scan": 3.662, "hse06": 4.813, "dielectric_dependent_pbe0": 6.499, "dielectric_dependent_pbe0_with_vibrations": 6.28}, "cations": {"Al": {"anions_around": 4.629, "median_bond_angstrom": 1.811}, "Ga": {"anions_around": 4.4, "median_bond_angstrom": 1.889}}, "largest_force_left_ev_angstrom": 0.061, "structure_from_learned_potential": {"lattice_angstrom": [[11.311, 0.0, 0.0], [0.0, 11.311, 0.0], [0.0, 0.0, 11.311]], "sites_fractional": [["O", 0.4548, 0.8337, 0.3091], ["O", 0.992, 0.3753, 0.859], ["O", 0.9084, 0.3484, 0.4347], ["O", 0.9943, 0.0951, 0.4872], ["Al", 0.9661, 0.0786, 0.1279], ["Ga", 0.9067, 0.1894, 0.3993], ["Al", 0.6263, 0.6394, 0.5578], ["Al", 0.8286, 0.4459, 0.1221], ["O", 0.044, 0.1675, 0.7276], ["O", 0.3412, 0.5998, 0.9465], ["Ga", 0.2562, 0.8794, 0.6563], ["Ga", 0.5309, 0.3249, 0.5354], ["Ga", 0.759, 0.9599, 0.2051], ["O", 0.3271, 0.0676, 0.3269], ["O", 0.6328, 0.3548, 0.8211], ["O", 0.7544, 0.0266, 0.5832], ["O", 0.1125, 0.3923, 0.6028], ["Al", 0.523, 0.2795, 0.8982], ["Al", 0.0644, 0.3046, 0.228], ["Al", 0.2205, 0.1177, 0.0504], ["O", 0.3417, 0.7383, 0.6532], ["Al", 0.2653, 0.465, 0.3302], ["Al", 0.7587, 0.187, 0.9845], ["Al", 0.1375, 0.7109, 0.37], ["O", 0.6014, 0.1931, 0.0043], ["Al", 0.3472, 0.6408, 0.5338], ["Al", 0.3293, 0.6874, 0.806], ["Al", 0.3736, 0.6489, 0.0882], ["O", 0.3519, 0.586, 0.228], ["O", 0.937, 0.5558, 0.5045], ["O", 0.6243, 0.1994, 0.5972], ["O", 0.9368, 0.7158, 0.8731], ["O", 0.3043, 0.717, 0.4051], ["Al", 0.0433, 0.0916, 0.8655], ["O", 0.677, 0.4767, 0.5875], ["Ga", 0.2847, 0.4154, 0.6375], ["O", 0.3412, 0.3551, 0.2362], ["O", 0.774, 0.1579, 0.8292], ["Al", 0.3595, 0.0896, 0.4862], ["Ga", 0.673, 0.6755, 0.1359], ["O", 0.6045, 0.9728, 0.7605], ["O", 0.5306, 0.1934, 0.2355], ["O", 0.1035, 0.9437, 0.645], ["Al", 0.6074, 0.4787, 0.7295], ["Al", 0.8101, 0.3659, 0.8309], ["Al", 0.2975, 0.4515, 0.8806], ["Al", 0.8767, 0.653, 0.3897], ["O", 0.5832, 0.6128, 0.2551], ["Ga", 0.6854, 0.5072, 0.328], ["O", 0.8804, 0.8032, 0.4588], ["O", 0.3371, 0.9923, 0.7455], ["O", 0.2585, 0.3228, 0.7743], ["O", 0.8052, 0.338, 0.9892], ["O", 0.2042, 0.7844, 0.8279], ["O", 0.413, 0.3692, 0.9653], ["O", 0.8712, 0.3398, 0.6799], ["O", 0.1386, 0.5558, 0.3508], ["O", 0.3626, 0.1677, 0.0923], ["Al", 0.5156, 0.103, 0.0997], ["O", 0.9839, 0.3975, 0.1274], ["Al", 0.6515, 0.2713, 0.2886], ["Al", 0.6913, 0.0998, 0.7099], ["Ga", 0.8598, 0.8568, 0.8207], ["O", 0.7643, 0.5759, 0.0411], ["O", 0.9727, 0.1828, 0.2476], ["O", 0.4698, 0.9961, 0.9825], ["O", 0.8042, 0.0838, 0.0933], ["Al", 0.9404, 0.7964, 0.1803], ["O", 0.1454, 0.3453, 0.3507], ["O", 0.7045, 0.9344, 0.3751], ["O", 0.717, 0.7813, 0.8589], ["O", 0.8713, 0.8551, 0.665], ["O", 0.4659, 0.4084, 0.6569], ["O", 0.4935, 0.6322, 0.4755], ["Al", 0.3089, 0.3286, 0.0834], ["O", 0.1972, 0.4107, 0.994], ["O", 0.5923, 0.9839, 0.1806], ["O", 0.9855, 0.9451, 0.885], ["Al", 0.5549, 0.947, 0.3298], ["Al", 0.0967, 0.0929, 0.5965], ["O", 0.7267, 0.6297, 0.4379], ["O", 0.8302, 0.5537, 0.2589], ["Al", 0.4682, 0.0099, 0.8238], ["O", 0.3136, 0.8016, 0.079], ["O", 0.2462, 0.1466, 0.5946], ["O", 0.9285, 0.9487, 0.2109], ["O", 0.1841, 0.8471, 0.2878], ["Ga", 0.0017, 0.8322, 0.5688], ["Al", 0.7658, 0.8764, 0.5338], ["Al", 0.0526, 0.3353, 0.9967], ["O", 0.7422, 0.1699, 0.3682], ["Ga", 0.4575, 0.8405, 0.9998], ["Al", 0.1811, 0.8635, 0.1369], ["Al", 0.5958, 0.7924, 0.7507], ["Al", 0.3874, 0.2133, 0.2964], ["O", 0.1324, 0.0071, 0.1048], ["O", 0.3126, 0.9391, 0.5108], ["O", 0.6033, 0.3765, 0.3951], ["Ga", 0.8319, 0.4381, 0.5571], ["Al", 0.3129, 0.8813, 0.3691], ["O", 0.5709, 0.6314, 0.7171], ["O", 0.5187, 0.0384, 0.4514], ["Al", 0.6613, 0.0944, 0.4808], ["O", 0.4535, 0.1683, 0.8127], ["O", 0.307, 0.4909, 0.4899], ["O", 0.1198, 0.7413, 0.5221], ["O", 0.7809, 0.797, 0.1519], ["O", 0.4088, 0.2424, 0.4532], ["Al", 0.4514, 0.6727, 0.3274], ["Ga", 0.0729, 0.7948, 0.9119], ["O", 0.458, 0.8015, 0.8398], ["O", 0.7708, 0.5168, 0.7942], ["O", 0.524, 0.7119, 0.0681], ["Ga", 0.2923, 0.161, 0.7598], ["O", 0.6474, 0.7947, 0.5972], ["O", 0.1989, 0.1123, 0.8964], ["Al", 0.0259, 0.3259, 0.7157], ["Ga", 0.0558, 0.4473, 0.4546], ["Ga", 0.7955, 0.6349, 0.8932], ["O", 0.9925, 0.7128, 0.2957], ["O", 0.0618, 0.7816, 0.0757], ["O", 0.1623, 0.2483, 0.1175], ["O", 0.7152, 0.3754, 0.2014], ["O", 0.2874, 0.5413, 0.7492], ["O", 0.993, 0.1713, 0.9917]]}, "structure_after_r2scan": {"lattice_angstrom": [[11.236, 0.016, 0.05], [0.016, 11.258, -0.24], [0.05, -0.24, 11.358]], "sites_fractional": [["O", 0.4597, 0.8301, 0.3078], ["O", 0.9931, 0.3777, 0.8621], ["O", 0.9143, 0.3514, 0.4354], ["O", 0.0046, 0.0963, 0.4825], ["Al", 0.966, 0.0782, 0.121], ["Ga", 0.9154, 0.1898, 0.3986], ["Al", 0.6217, 0.631, 0.5622], ["Al", 0.8283, 0.4435, 0.1222], ["O", 0.0477, 0.1702, 0.7291], ["O", 0.3452, 0.604, 0.9449], ["Ga", 0.2516, 0.8771, 0.6456], ["Ga", 0.5316, 0.3167, 0.5302], ["Ga", 0.7532, 0.9598, 0.1893], ["O", 0.3595, 0.0464, 0.3113], ["O", 0.6281, 0.3536, 0.8193], ["O", 0.7501, 0.0173, 0.5814], ["O", 0.1132, 0.3935, 0.6043], ["Al", 0.5206, 0.2767, 0.8947], ["Al", 0.0632, 0.3075, 0.2254], ["Al", 0.2294, 0.1175, 0.048], ["O", 0.3422, 0.7395, 0.6545], ["Al", 0.2657, 0.4637, 0.3333], ["Al", 0.7581, 0.1871, 0.9796], ["Al", 0.1365, 0.7126, 0.3701], ["O", 0.5991, 0.193, 0.9994], ["Al", 0.3472, 0.6404, 0.5325], ["Al", 0.3313, 0.6922, 0.8089], ["Al", 0.3788, 0.6558, 0.0863], ["O", 0.3545, 0.5903, 0.2219], ["O", 0.9379, 0.5616, 0.5096], ["O", 0.6253, 0.1949, 0.591], ["O", 0.9368, 0.7138, 0.8819], ["O", 0.3054, 0.7156, 0.4062], ["Al", 0.0469, 0.0916, 0.8631], ["O", 0.6763, 0.4741, 0.5897], ["Ga", 0.2854, 0.4156, 0.6389], ["O", 0.3488, 0.3588, 0.2389], ["O", 0.7717, 0.1641, 0.8224], ["Al", 0.3662, 0.0872, 0.4851], ["Ga", 0.6722, 0.6735, 0.1367], ["O", 0.6062, 0.9717, 0.767], ["O", 0.5453, 0.1725, 0.2378], ["O", 0.1002, 0.9507, 0.6496], ["Al", 0.6045, 0.4751, 0.731], ["Al", 0.8051, 0.36, 0.829], ["Al", 0.2959, 0.4562, 0.8822], ["Al", 0.874, 0.6525, 0.3937], ["O", 0.5862, 0.6085, 0.254], ["Ga", 0.6853, 0.5037, 0.3278], ["O", 0.8702, 0.8072, 0.4692], ["O", 0.3331, 0.991, 0.7348], ["O", 0.2578, 0.3254, 0.7757], ["O", 0.8023, 0.338, 0.987], ["O", 0.2036, 0.7861, 0.8313], ["O", 0.4098, 0.3671, 0.9653], ["O", 0.8738, 0.341, 0.6789], ["O", 0.1374, 0.5563, 0.351], ["O", 0.3648, 0.1762, 0.1091], ["Al", 0.5111, 0.1033, 0.087], ["O", 0.9833, 0.3983, 0.1282], ["Al", 0.6608, 0.2654, 0.2912], ["Al", 0.682, 0.1003, 0.7064], ["Ga", 0.8594, 0.8553, 0.839], ["O", 0.7665, 0.5709, 0.0439], ["O", 0.9736, 0.1842, 0.2431], ["O", 0.4349, 0.0089, 0.9757], ["O", 0.7992, 0.0807, 0.0838], ["Al", 0.9411, 0.7972, 0.1847], ["O", 0.1475, 0.3442, 0.3482], ["O", 0.6839, 0.9658, 0.3368], ["O", 0.7162, 0.778, 0.8692], ["O", 0.8759, 0.8529, 0.6835], ["O", 0.4633, 0.4033, 0.6518], ["O", 0.4934, 0.6292, 0.4741], ["Al", 0.3074, 0.34, 0.086], ["O", 0.1963, 0.4218, 0.9987], ["O", 0.5668, 0.9629, 0.142], ["O", 0.9877, 0.9464, 0.8947], ["Al", 0.5262, 0.9727, 0.3072], ["Al", 0.1023, 0.0964, 0.5952], ["O", 0.7251, 0.6248, 0.4436], ["O", 0.8311, 0.5528, 0.2611], ["Al", 0.4595, 0.9966, 0.8206], ["O", 0.3205, 0.8086, 0.0858], ["O", 0.2521, 0.1521, 0.5925], ["O", 0.9269, 0.9519, 0.2023], ["O", 0.183, 0.8454, 0.2892], ["Ga", 0.9995, 0.8394, 0.5717], ["Al", 0.7675, 0.8643, 0.5717], ["Al", 0.0553, 0.3377, 0.9961], ["O", 0.7513, 0.1775, 0.3785], ["Ga", 0.4712, 0.859, 0.0235], ["Al", 0.1844, 0.8675, 0.1403], ["Al", 0.5936, 0.7854, 0.7649], ["Al", 0.3933, 0.2096, 0.2835], ["O", 0.1386, 0.0109, 0.1051], ["O", 0.2993, 0.9436, 0.502], ["O", 0.5997, 0.3739, 0.3921], ["Ga", 0.835, 0.4407, 0.5608], ["Al", 0.3162, 0.8739, 0.3652], ["O", 0.5604, 0.626, 0.7249], ["O", 0.5176, 0.0313, 0.4614], ["Al", 0.6672, 0.0797, 0.4689], ["O", 0.4561, 0.1629, 0.8059], ["O", 0.3038, 0.491, 0.4912], ["O", 0.1206, 0.7492, 0.5233], ["O", 0.7825, 0.7944, 0.1488], ["O", 0.4069, 0.237, 0.4411], ["Al", 0.4551, 0.6717, 0.3261], ["Ga", 0.075, 0.7923, 0.919], ["O", 0.4588, 0.813, 0.8504], ["O", 0.767, 0.5134, 0.796], ["O", 0.5298, 0.7129, 0.0645], ["Ga", 0.2952, 0.1622, 0.758], ["O", 0.6463, 0.7832, 0.6139], ["O", 0.202, 0.1174, 0.8961], ["Al", 0.0282, 0.3291, 0.718], ["Ga", 0.0581, 0.4495, 0.458], ["Ga", 0.7968, 0.6304, 0.8994], ["O", 0.9884, 0.7188, 0.303], ["O", 0.0653, 0.7807, 0.0813], ["O", 0.1644, 0.2537, 0.1113], ["O", 0.7191, 0.368, 0.2024], ["O", 0.2856, 0.5436, 0.7516], ["O", 0.991, 0.1724, 0.9902]]}, "run_times": ["r²SCAN and HSE06 on the channel in our DFT code, 2 runs (3 to 12 atoms): 24 to 45 s each on 16 vCPUs (AMD EPYC, Intel Xeon).", "melt and quench of the film with PET-MAD, 16 runs (162 atoms): 1,930 to 3,237 s each on 4 vCPUs (AMD EPYC).", "relaxation of the sheet on the film with PET-MAD and D3, 16 runs (198 atoms): 364 to 980 s each on 4 vCPUs (AMD EPYC).", "r²SCAN+rVV10 relaxation of the stack in our DFT code, 16 runs (198 atoms): 70 to 210 s each on 16 vCPUs (AMD EPYC, Intel Xeon).", "melt, quench and vibrations of the glass with PET-MAD, on its energy's gradient, 6 runs (125 atoms): 5,572 to 5,765 s each on 4 vCPUs (AMD EPYC).", "r²SCAN relaxation of the glass in our DFT code, 6 runs (125 atoms): 160 to 303 s each on 16 vCPUs (AMD EPYC, Intel Xeon).", "levels of the glass in our DFT code, once with HSE06 and twice with dielectric-dependent PBE0, 6 runs (125 atoms): 225 to 389 s each on 16 vCPUs (AMD EPYC, Intel Xeon)."]}